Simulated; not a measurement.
{"formula": "La5V3O7Se6", "space_group": "Pmmn", "property": "surface energy and work function", "of": {"face": "(0 1 0)", "terminations": ["LaO (out of LaOSe), with O at 0.36 Å beneath it as cut", "Se (out of LaOSe), with La at 0.86 Å beneath it as cut"]}, "method": {"name": "r²SCAN on a slab", "program": "dft", "known_error": "In our r²SCAN tests on four faces of Fe and Ni, work functions were 0.25 to 1.0 eV too low, and Fe's mean surface energy matched measurement; other magnets' are untested."}, "notes": ["The slab was started in the crystal's magnetic order, and no other was tried at the face.", "The surface stress is rough: in our test on one face of a metal, it went from 0.8 to 1.9 N/m with the mesh and the thickness.", "The moments are sizes, for each element's outermost atoms, however deep those lie. Each is within a sphere whose radius is about 0.4 of its atom's shortest bond, so a change in that bond at the face changes the value by that alone.", "The cut shares one plane's atoms unevenly between the two sides, and a face that ends in a whole plane can have very different values.", "The cut breaks 14.6 La–Se (3.07 to 3.24 Å), 4.9 La–O (2.61 Å) and 2.4 V–O (1.92 Å) bonds per nm², for the two new faces together.", "The slab's two sides differ, so its energy and stress are their means, and any pair of numbers is in the order of the terminations.", "The slab is bare and stoichiometric. A learned potential (PET-OMat) chose its cut and starting positions, from which r²SCAN relaxed it, with its middle held. A reconstruction may have been missed, and no other thickness was tried.", "The remaining notes are on the crystal's structure and ground state.", "One compound that might be among its lowest competing phases, La₁₃V₇O₁₅Se₁₆ (space group Cmc2_1, with 102 atoms in its primitive cell), went uncalculated, so the energy above the hull may be too low.", "Without a U, r²SCAN can turn an insulating oxide or halide with moments into a metal.", "r²SCAN can give a metal moments that are too large, or that the real one lacks, and can choose the wrong order."], "caution": "The crystal's structure or ground state is in some doubt; see the notes after the results.", "structure": {"origin_choice": 2, "cell": {"a": 3.917, "b": 18.22, "c": 10.526}, "sites": [["La", "2a", 0.25, 0.25, 0.2255], ["La", "4e", 0.25, 0.0847, 0.5906], ["La", "4e", 0.25, 0.6355, 0.0192], ["V", "2b", 0.25, 0.75, 0.3124], ["V", "4e", 0.25, 0.0572, 0.2517], ["O", "2b", 0.25, 0.75, 0.8998], ["O", "4e", 0.25, 0.1274, 0.1157], ["O", "4e", 0.25, 0.5024, 0.3944], ["O", "4e", 0.25, 0.6515, 0.2927], ["Se", "2a", 0.25, 0.25, 0.5347], ["Se", "2a", 0.25, 0.25, 0.8622], ["Se", "4e", 0.25, 0.0148, 0.8553], ["Se", "4e", 0.25, 0.6318, 0.6425]], "relaxed_in": "r²SCAN", "starting_structure": "a measured one from the Crystallography Open Database", "slab": {"atoms": 42, "thickness_A": 18.2, "surface_cell": {"a": 3.92, "b": 10.53, "gamma": 90.0}}}, "values": {"mean_surface_energy_J_per_m2": 0.9, "work_function_eV": [3.94, 4.34], "mean_tensile_surface_stress_averaged_over_directions_N_per_m": 0.0, "outer_atoms_move_out_from_slab_middle_A": [{"O": -0.22, "La": -0.28}, {"Se": 0.05}], "moment_within_spheres_of_topmost_atoms_μB": [{"V": 0.71}, {"V": 1.4}], "their_moment_within_spheres_in_the_crystal_μB": [{"V": 0.76}, {"V": 1.12}]}, "ground_state": {"method": "r²SCAN", "program": "dft", "energy_above_hull_meV_per_atom": 0, "magnetic_order": "ferromagnetic", "kind_of_order_is_decided_in_this_method": false}, "notes_on_the_results": {"notes": ["Another cut of this face gives 0.85 J/m², as the mean of its two sides.", "The remaining notes are on the crystal's structure and ground state.", "The magnetic order is undecided, since the lowest states are too close to rank with confidence.", "The ground state's Fermi level lies about 0.1 eV above a gap of about 0.6 eV, with 2 electrons between them for every 42 atoms."]}, "run_times": {"this_property": ["The learned potential PET-OMat, first guess at the structure, which DFT may not use (42 atoms): 8 s on 4 vCPUs (AMD EPYC).", "The learned potential PET-OMat, screening and relaxations of candidate slabs, 4 runs: from 55 s (at most 96 atoms, 1 face) to 4.3 min (at most 126 atoms, 7 faces) on 16 vCPUs (Intel Xeon), summing to 9.3 min.", "r²SCAN relaxation in a fixed cell, 4 runs (spin-polarised, cell with vacuum): from 61 s (42 atoms, 20 k-points, 6 steps) to 8.3 min (84 atoms, 20 k-points, 8 steps) on 16 vCPUs, summing to 16 min.", "r²SCAN single point, 7 runs (spin-polarised): from 51 s (42 atoms, 42 k-points, cell with vacuum) to 13 min (84 atoms, 42 k-points, cell with vacuum) on 16 vCPUs, summing to 48 min.", "Together these used 19 vCPU-hours.", "These runs were for 4 cuts of its faces together."]}}